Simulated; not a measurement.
{"formula": "TlAgTe", "space_group": "Pnma", "property": "orbital make-up of the electronic states", "method": {"name": "r²SCAN+rVV10, with Löwdin's projections of the states", "program": "our DFT code", "known_error": "In our tests on 61 crystals, our DFT code and VASP agreed within 0.05 eV on a centre and 1 point on a share nine times in ten, but another choice of orbitals often changes a share by 10 to 60% of itself, and typically moves a centre by 0.1 eV, or by 0.3 for an early metal's d and 0.7 for a metal's p."}, "notes": ["Our DFT code projects the states on free atoms' orbitals, made orthogonal by Löwdin's method, and our own script averages over energy, so counts and shares are approximate.", "A shell's centre is the mean energy of the middle 80% of its filled states, over all its element's atoms, and its marks are the means around their 10% and 90% points. Its count includes its share of the bonds, so a formally empty shell has one too.", "Energies are from the valence-band top, and states are counted down to −12 eV, or −17 for Tl 6s, Tl 6p, Te 5s and Te 5p. A shell may have gaps between its marks, so its centre is a mean and needn't be a level. Weight in a distant band can pull a mark far out, and the centre too.", "The shares of the highest filled and the lowest empty state are means over any states that are degenerate with them. Those within 0.3 eV can differ, since a flatter band nearby can outweigh that state.", "The rest of the states lies in shells that aren't named, such as most elements' outer s, or in no orbital, as between the atoms. Most metals' empty p shells aren't projected on, so their neighbours' counts and shares take in part of that weight.", "These states are calculated without spin–orbit coupling, which would split Te 5p and Tl 6p.", "The remaining notes are on the crystal's structure and ground state.", "r²SCAN+rVV10 puts Cu's and Ag's filled d levels too high, so such a compound's gap is typically 0.6 to 1.1 eV too narrow, and can close.", "With spin–orbit coupling a gap in r²SCAN+rVV10 is usually too narrow, so it needn't be nearer the real one than the gap without."], "values": {"filled_shells": {"Tl 6s": {"electrons_per_atom": 1.9, "centre_eV": -5.25, "lower_mark_eV": -6.8, "upper_mark_eV": -1.6}, "Tl 6p": {"electrons_per_atom": 1.2, "centre_eV": null, "lower_mark_eV": null, "upper_mark_eV": -1.2}, "Ag 4d": {"electrons_per_atom": 9.9, "centre_eV": -4.21, "lower_mark_eV": -4.9, "upper_mark_eV": -2.9}, "Te 5s": {"electrons_per_atom": 1.8, "centre_eV": -11.1, "lower_mark_eV": -11.9, "upper_mark_eV": -7.1}, "Te 5p": {"electrons_per_atom": 4.5, "centre_eV": -2.43, "lower_mark_eV": -5.5, "upper_mark_eV": -0.6}}, "shares_within_0.3_eV_of_the_valence_band_top_percent": {"Te 5p": 72, "Ag 4d": 17, "Tl 6s": 5, "Tl 6p": 3, "Te 5s": 1, "the rest": 3}, "shares_within_0.3_eV_of_the_conduction_band_bottom_percent": {"Tl 6p": 55, "Te 5s": 13, "Te 5p": 11, "Ag 4d": 3, "Tl 6s": 2, "the rest": 17}, "shares_of_the_highest_filled_state_percent": {"Te 5p": 72, "Ag 4d": 18, "Tl 6s": 4, "Tl 6p": 2, "Te 5s": 1, "the rest": 3}, "shares_of_the_lowest_empty_state_percent": {"Tl 6p": 61, "Te 5s": 17, "Te 5p": 6, "Ag 4d": 3, "Tl 6s": 1, "the rest": 12}}, "structure": {"cell": {"a": 8.696, "b": 4.885, "c": 7.823}, "sites": [["Tl", "4c", 0.0144, 0.25, 0.1761], ["Ag", "4c", 0.335, 0.25, 0.916], ["Te", "4c", 0.1842, 0.25, 0.6013]], "relaxed_in": "r²SCAN+rVV10", "starting_structure": "a measured one from the Crystallography Open Database"}, "ground_state": {"method": "r²SCAN+rVV10", "program": "our DFT code", "energy_above_hull_meV_per_atom": 0, "magnetic_order": "none"}, "notes_on_the_results": {"notes": ["Part of Tl 6p lies far down, among the s bands, which pull its lower mark down to −10.7 eV, and can pull its centre too, which comes out at −3.94 eV, so neither is given as a value."]}, "run_times": {"this_property": ["Our DFT code, r²SCAN+rVV10 single point with density of states (12 atoms, 96 k-points, 588-point k-mesh for the density of states): 34 s on 16 vCPUs (AMD EPYC)."]}}